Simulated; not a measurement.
{"formula": "MgMn5Se6", "space_group": "C2/m", "property": "infrared spectrum", "method": {"name": "r²SCAN, from the harmonic vibrations at Γ and the Born charges, with those charges from Berry phases, and with the electronic permittivity in PBEsol+U (U = 3.9 eV on Mn)", "program": "dft", "known_error": "In our tests of r²SCAN on 200 measured infrared and Raman lines of 41 crystals, half of the frequencies were within 1.6% and nine in ten within 7%, soft ones worst, but no intensity was compared with a measurement; none of those tests was on a magnet."}, "notes": ["By symmetry, the optical modes are 7Ag + 8Bg, seen in Raman spectra alone; and 7Au + 11Bu, seen in infrared spectra alone.", "Only a few kinds of bond are examined in naming a mode's motion, so it may also stretch others.", "The magnetic order has less symmetry than the atoms, and the modes are averaged over its domains, so any splitting that it causes is left out.", "The lines are at their harmonic, transverse frequencies. Stability away from Γ wasn't calculated. Intensities are areas, averaged over directions and for a mole of the formula as it's written. A relative one has the largest as 100, and is null where symmetry forbids the line. Brackets give the direction of the field that is absorbed. Only the main shares of the kinetic energy are given.", "The remaining notes are on the crystal's structure and ground state.", "r²SCAN can choose the wrong magnetic order, or give one to a crystal that really has none."], "caution": "Some of these results are doubtful; see the notes after them.", "values": {"infrared_active_lines": 18, "strongest_line_cm-1": 137, "its_intensity_km_per_mol": 1108, "total_intensity_km_per_mol": 4405, "highest_polar_longitudinal_frequency_cm-1": 258, "lines": [{"frequency_cm-1": 84, "symmetry": "Ag", "relative_intensity": null, "raman_active": true, "kinetic_energy": "Mn 73%, Se 27%"}, {"frequency_cm-1": 86, "symmetry": "Bg", "relative_intensity": null, "raman_active": true, "kinetic_energy": "Mn 74%, Se 26%"}, {"frequency_cm-1": 90, "symmetry": "Au (∥ b)", "relative_intensity": 0, "raman_active": false, "kinetic_energy": "Mn 62%, Se 34%"}, {"frequency_cm-1": 92, "symmetry": "Bu (⊥ b)", "relative_intensity": 0, "raman_active": false, "kinetic_energy": "Mn 66%, Se 32%"}, {"frequency_cm-1": 92, "symmetry": "Bg", "relative_intensity": null, "raman_active": true, "kinetic_energy": "Mn 53%, Se 47%"}, {"frequency_cm-1": 94, "symmetry": "Bu (⊥ b)", "relative_intensity": 0, "raman_active": false, "kinetic_energy": "Mn 49%, Se 48%"}, {"frequency_cm-1": 100, "symmetry": "Ag", "relative_intensity": null, "raman_active": true, "kinetic_energy": "Se 100%"}, {"frequency_cm-1": 100, "symmetry": "Bg", "relative_intensity": null, "raman_active": true, "kinetic_energy": "Mn 66%, Se 34%"}, {"frequency_cm-1": 101, "symmetry": "Bg", "relative_intensity": null, "raman_active": true, "kinetic_energy": "Se 92%"}, {"frequency_cm-1": 106, "symmetry": "Bu (⊥ b)", "relative_intensity": 2, "raman_active": false, "kinetic_energy": "Se 56%, Mn 34%"}, {"frequency_cm-1": 119, "symmetry": "Au (∥ b)", "relative_intensity": 5, "raman_active": false, "kinetic_energy": "Mn 89%", "motion": "stretches Mn–Se"}, {"frequency_cm-1": 120, "symmetry": "Bu (⊥ b)", "relative_intensity": 26, "raman_active": false, "kinetic_energy": "Mn 84%", "motion": "stretches Mn–Se"}, {"frequency_cm-1": 123, "symmetry": "Bu (⊥ b)", "relative_intensity": 68, "raman_active": false, "kinetic_energy": "Mn 62%, Se 37%", "motion": "stretches Mn–Se"}, {"frequency_cm-1": 127, "symmetry": "Au (∥ b)", "relative_intensity": 10, "raman_active": false, "kinetic_energy": "Se 79%, Mn 20%", "motion": "stretches Mn–Se"}, {"frequency_cm-1": 128, "symmetry": "Bg", "relative_intensity": null, "raman_active": true, "kinetic_energy": "Se 56%, Mn 44%", "motion": "stretches Mn–Se"}, {"frequency_cm-1": 129, "symmetry": "Ag", "relative_intensity": null, "raman_active": true, "kinetic_energy": "Se 88%"}, {"frequency_cm-1": 137, "symmetry": "Bu (⊥ b)", "relative_intensity": 100, "raman_active": false, "kinetic_energy": "Mn 54%, Se 43%", "motion": "stretches Mn–Se"}, {"frequency_cm-1": 141, "symmetry": "Bu (⊥ b)", "relative_intensity": 32, "raman_active": false, "kinetic_energy": "Mn 51%, Se 41%", "motion": "stretches Mn–Se"}, {"frequency_cm-1": 142, "symmetry": "Ag", "relative_intensity": null, "raman_active": true, "kinetic_energy": "Mn 62%, Se 38%"}, {"frequency_cm-1": 143, "symmetry": "Au (∥ b)", "relative_intensity": 82, "raman_active": false, "kinetic_energy": "Mn 60%, Se 40%", "motion": "stretches Mn–Se"}, {"frequency_cm-1": 145, "symmetry": "Bg", "relative_intensity": null, "raman_active": true, "kinetic_energy": "Mn 66%, Se 34%"}, {"frequency_cm-1": 155, "symmetry": "Au (∥ b)", "relative_intensity": 11, "raman_active": false, "kinetic_energy": "Se 88%"}, {"frequency_cm-1": 159, "symmetry": "Bu (⊥ b)", "relative_intensity": 4, "raman_active": false, "kinetic_energy": "Se 51%, Mn 41%", "motion": "stretches Mn–Se"}, {"frequency_cm-1": 163, "symmetry": "Bg", "relative_intensity": null, "raman_active": true, "kinetic_energy": "Mn 62%, Se 38%", "motion": "stretches Mn–Se"}, {"frequency_cm-1": 167, "symmetry": "Bg", "relative_intensity": null, "raman_active": true, "kinetic_energy": "Se 74%, Mn 26%", "motion": "stretches Mn–Se"}, {"frequency_cm-1": 170, "symmetry": "Ag", "relative_intensity": null, "raman_active": true, "kinetic_energy": "Se 63%, Mn 37%", "motion": "stretches Mn–Se"}, {"frequency_cm-1": 171, "symmetry": "Au (∥ b)", "relative_intensity": 0, "raman_active": false, "kinetic_energy": "Se 74%, Mn 25%", "motion": "stretches Mn–Se"}, {"frequency_cm-1": 171, "symmetry": "Ag", "relative_intensity": null, "raman_active": true, "kinetic_energy": "Se 85%, Mn 15%", "motion": "stretches Mn–Se"}, {"frequency_cm-1": 177, "symmetry": "Ag", "relative_intensity": null, "raman_active": true, "kinetic_energy": "Se 99%"}, {"frequency_cm-1": 179, "symmetry": "Bu (⊥ b)", "relative_intensity": 8, "raman_active": false, "kinetic_energy": "Mn 45%, Se 42%", "motion": "stretches Mn–Se"}, {"frequency_cm-1": 212, "symmetry": "Bu (⊥ b)", "relative_intensity": 19, "raman_active": false, "kinetic_energy": "Mg 83%", "motion": "stretches Mg–Se"}, {"frequency_cm-1": 218, "symmetry": "Au (∥ b)", "relative_intensity": 18, "raman_active": false, "kinetic_energy": "Mg 80%", "motion": "stretches Mg–Se"}, {"frequency_cm-1": 239, "symmetry": "Bu (⊥ b)", "relative_intensity": 12, "raman_active": false, "kinetic_energy": "Mg 60%, Mn 38%", "motion": "stretches Mg–Se"}]}, "structure": {"cell": {"a": 6.657, "b": 11.522, "c": 6.656, "beta": 109.42}, "sites": [["Mg", "2a", 0, 0, 0], ["Mn", "2d", 0, 0.5, 0.5], ["Mn", "4g", 0, 0.3337, 0], ["Mn", "4h", 0, 0.1671, 0.5], ["Se", "4i", 0.2509, 0, 0.7484], ["Se", "8j", 0.2496, 0.3327, 0.7501]], "relaxed_in": "r²SCAN", "starting_structure": "a calculated one from the Alexandria database"}, "ground_state": {"method": "r²SCAN", "program": "dft", "energy_above_hull_meV_per_atom": 39, "magnetic_order": "antiferromagnetic"}, "notes_on_the_results": {"notes": ["Those differ slightly, which adds to the error of any difference between the runs, and can by itself fail a check.", "HSE06 gave no electronic permittivity. The response to a field didn't converge with the k-points of our usual mesh, and no finer one was run. So PBEsol stood in for HSE06, with a U of 3.9 eV on Mn. In our tests PBEsol+U's value was 8 to 34% above HSE06's in seven magnets, and 81% in one with a narrow gap, so it doesn't compare well with another crystal's in HSE06.", "The second strongest line, at 143 cm⁻¹, is 82% as strong as the strongest, so a small error could make them change places.", "The Born charges, as means over directions and each element's atoms, are 2.57 for Mg, 2.73 for Mn and −2.70 for Se.", "The remaining notes are on the crystal's structure and ground state.", "In its magnetic order, a distortion shifts atoms by up to 0.02 Å, which is averaged out in the structure that is given.", "Without a U, the gap in r²SCAN of a compound with moments on an open d shell can be several times too narrow."]}, "run_times": {"this_property": ["r²SCAN finite-difference Γ-point phonons with their ground state (24 atoms, 32 k-points, spin-polarised): 54 min on 16 vCPUs (Intel Xeon).", "r²SCAN single point with Berry-phase polarisation, 37 runs (24 atoms, 60 k-points, spin-polarised): 61 s to 3.0 min each on 16 vCPUs (Intel Xeon), summing to 73 min.", "HSE06 single point (24 atoms, 12 k-points, spin-polarised): 2.2 min on 16 vCPUs (Intel Xeon).", "HSE06 DFPT permittivity and Born charges with their ground state (24 atoms, 12 k-points, spin-polarised): 49 min on 32 vCPUs (Intel Xeon).", "PBEsol+U single point (24 atoms, 18 k-points, spin-polarised): 27 s on 4 vCPUs (AMD EPYC).", "PBEsol+U single point (24 atoms, 90 k-points, spin-polarised): 78 s on 16 vCPUs (Intel Xeon).", "PBEsol+U single point with band energies, 3 runs (24 atoms, 90 k-points, spin-polarised): from 86 s (bands at 44 k-points) to 2.0 min (bands at 91 k-points) on 16 vCPUs (Intel Xeon), summing to 5.0 min.", "PBEsol+U DFPT permittivity and Born charges with their ground state (24 atoms, 12 k-points, spin-polarised): 7.9 min on 16 vCPUs (Intel Xeon).", "PBEsol+U DFPT permittivity and Born charges with their ground state (24 atoms, 32 k-points, further k-points of its own for the field's response, spin-polarised): 11 min on 16 vCPUs (Intel Xeon).", "Together these used 68 vCPU-hours."]}}